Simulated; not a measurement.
{"formula": "Fe3AlGe", "space_group": "R-3m", "property": "surface energy and work function", "of": {"face": "(0 0 0 1)", "termination": "half a plane of Ge, with Fe3Al at 2.03 Å beneath it as cut"}, "method": {"name": "r²SCAN on a slab", "program": "dft", "known_error": "In our r²SCAN tests on four faces of Fe and Ni, work functions were 0.25 to 1.0 eV too low, and Fe's mean surface energy matched measurement; other magnets' are untested."}, "notes": ["The slab was started in the crystal's magnetic order, and no other was tried at the face.", "The surface stress is rough: in our test on one face of a metal, it went from 0.8 to 1.9 N/m with the mesh and the thickness.", "The moments are sizes, for each element's outermost atoms, however deep those lie. Each is within a sphere whose radius is about 0.4 of its atom's shortest bond, so a change in that bond at the face changes the value by that alone.", "The cut leaves half of one plane on each side, and a face that ends in a whole plane can have very different values.", "The cut breaks 27.3 Fe–Ge (2.47 to 2.51 Å) bonds per nm², for the two new faces together.", "The slab is bare and stoichiometric. A learned potential (PET-OMat) chose its cut and starting positions, from which r²SCAN relaxed it. A reconstruction may have been missed, and no other thickness was tried.", "The remaining notes are on the crystal's structure and ground state.", "r²SCAN puts the magnetic metals Cr, Fe and Co too low in energy beside many of their compounds, so one that has been made can seem unstable, most of all where that element is among its competing phases.", "r²SCAN can give a metal moments that are too large, or that the real one lacks, and can choose the wrong order."], "values": {"surface_energy_J_per_m2": 1.61, "work_function_eV": 5.0, "tensile_surface_stress_averaged_over_directions_N_per_m": 0.9, "outer_atoms_move_out_from_slab_middle_A": {"Ge": -0.05}, "moment_within_spheres_of_topmost_atoms_μB": {"Fe": {"least": 2.35, "greatest": 2.78}}, "their_moment_within_spheres_in_the_crystal_μB": {"Fe": 2.42}}, "structure": {"cell": {"a": 5.037, "c": 18.687}, "sites": [["Fe", "18h", 0.1659, 0.8341, 0.4417], ["Al", "6c", 0, 0, 0.1086], ["Ge", "6c", 0, 0, 0.3317]], "relaxed_in": "r²SCAN", "starting_structure": "a calculated one from the Alexandria database", "slab": {"atoms": 40, "thickness_A": 12.5, "surface_cell": {"a": 5.04, "b": 8.72, "gamma": 90.0}}}, "ground_state": {"method": "r²SCAN", "program": "dft", "energy_above_hull_meV_per_atom": 86, "magnetic_order": "antiferromagnetic"}, "notes_on_the_results": {"notes": ["Another cut of this face gives 1.56 J/m², as the mean of its two sides."]}, "run_times": {"this_property": ["The learned potential PET-OMat, first guess at the structure, which DFT may not use (20 atoms): 11 s on 4 vCPUs (AMD EPYC).", "The learned potential PET-OMat, screening and relaxations of candidate slabs, 4 runs: from 35 s (at most 96 atoms, 1 face) to 86 s (at most 107 atoms, 4 faces) on 16 vCPUs, summing to 4.3 min.", "r²SCAN relaxation in a fixed cell, 4 runs (spin-polarised, cell with vacuum): from 25 s (20 atoms, 64 k-points, 4 steps) to 8.4 min (40 atoms, 40 k-points, 13 steps) on 16 vCPUs (AMD EPYC), summing to 14 min.", "r²SCAN single point, 8 runs (spin-polarised): from 24 s (20 atoms, 121 k-points, cell with vacuum) to 4.5 min (40 atoms, 462 k-points) on 16 vCPUs (AMD EPYC), summing to 18 min.", "Together these used 9.7 vCPU-hours.", "These runs were for 4 cuts of its faces together."]}}